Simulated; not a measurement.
{"material": "amorphous Ga₀.₈Si₀.₂O₁.₆ on GaN", "family": "amorphous insulators on GaN and silicon carbide", "design": {"channel": "GaN", "host": "Ga", "guest": "Si", "share": 0.2, "nitrogen": 0}, "what": "one periodic stack of amorphous Ga₀.₈Si₀.₂O₁.₆ and GaN(0001), with two interfaces", "formula": "Ga160H18N120O89Si10", "method": "Quenched from the melt with the learned potential PET-MAD, and partly relaxed in r²SCAN with the channel's inner planes held. The barriers use this stack's line-up, HSE06 edges for the channel, and dielectric-dependent PBE0 edges for the vibrating glass. The channel is two mirrored halves, whose backs are capped with hydrogen and face each other across a gap.", "check_against_measurements": {"summary": "Barriers for holes were compared with 18 photoemission values from three groups, mostly of simple oxides on GaN. A change of insulator within one group's values was 0.63 eV off, against 1.03 eV for predicting no change, but among the metal oxides alone it was hardly better than predicting no change. Barriers for electrons failed the same check (1.6 eV off, no better than no change), and oxynitrides, the interface's own dipole and the other properties are unchecked.", "properties": {"barrier for holes": {"bar": "missed, with an error in a change of 0.63 eV, where 0.5 was allowed and predicting no change gives 1.03", "least_change_taken_as_resolved": "0.65 eV"}}, "failed": {"barrier for electrons": "an error in a change of 1.63 eV, against a bar of 0.50 and 1.60 for predicting no change"}}, "known_limit": "Against 12 measured cases on GaN and SiC, ten of this method's conduction edges were within about 0.8 eV, as often high as low. MgO's was about 3 eV too low, and that of an oxide of Al and Ti 1.5 eV too high. So a change in the barrier for electrons between insulators was no better than predicting none.", "caveats": ["By our own rule, a cell is partly crystallised if its cations' strongest Bragg peak is over half a perfect crystal's. Glassy ones have 0.15 to 0.4 of it, and some lie between.", "The hybrid's gaps of these glasses can miss those of real films by about 2 eV either way. Silica's is 9.9 eV against a measured 8.9 (Afanas'ev and Stesmans, 2000), and MgO's barriers on GaN are 2.3 eV for holes and 0.1 for electrons, against a measured 1.2 and 2.8 (Supardan and colleagues, 2019)."], "against_photoemission": "This very pair wasn't compared. In the check's Ga₂O₃ on GaN, the insulator's conduction edge over the channel's valence edge is 0.38 eV below one group's measured value, and the barrier for holes is within 0.1 eV of one group's measured value. This design may miss by another amount.", "quench_ps": 13.8, "partly_crystallised": false, "strongest_bragg_peak_of_the_cations": 0.17, "barriers_ev": {"electrons": 1.744, "holes": 0.755}, "r2scan_gap_at_one_k_point_ev": 1.363, "largest_force_left_ev_angstrom": 0.098, "structure_from_learned_potential": {"lattice_angstrom": [[9.567, 5.524, 0.0], [-9.567, 5.524, 0.0], [0.0, 0.0, 47.855]], "sites_fractional": [["Ga", 0.9959, 0.4996, 0.5846], ["Ga", 0.1687, 0.8357, 0.5845], ["Ga", 0.0016, 0.9975, 0.587], ["Ga", 0.1625, 0.333, 0.5848], ["Ga", 0.3327, 0.669, 0.5854], ["Ga", 0.3353, 0.1717, 0.5853], ["Ga", 0.5, 0.5048, 0.5831], ["Ga", 0.6642, 0.8312, 0.5875], ["Ga", 0.5049, 0.0035, 0.5872], ["Ga", 0.6699, 0.3421, 0.586], ["Ga", 0.8371, 0.6693, 0.5876], ["Ga", 0.8353, 0.1688, 0.5886], ["N", 0.1654, 0.666, 0.5726], ["N", 0.339, 0.0052, 0.5734], ["N", 0.1657, 0.1663, 0.5727], ["N", 0.3292, 0.501, 0.5723], ["N", 0.5012, 0.836, 0.5726], ["N", 0.5004, 0.3363, 0.572], ["N", 0.6714, 0.671, 0.573], ["N", 0.8333, 0.0001, 0.5751], ["N", 0.6697, 0.1715, 0.5746], ["N", 0.8338, 0.5051, 0.5717], ["N", 0.0015, 0.8343, 0.5724], ["N", 0.996, 0.332, 0.5723], ["Ga", 0.1664, 0.6662, 0.5317], ["Ga", 0.3348, 0.001, 0.5321], ["Ga", 0.1663, 0.1661, 0.532], ["Ga", 0.3322, 0.5001, 0.5315], ["Ga", 0.5006, 0.8339, 0.5321], ["Ga", 0.5002, 0.3333, 0.5315], ["Ga", 0.6686, 0.6682, 0.5321], ["Ga", 0.8334, 0.0002, 0.5331], ["Ga", 0.6675, 0.1674, 0.5328], ["Ga", 0.8331, 0.5011, 0.5317], ["Ga", 0.9996, 0.8332, 0.532], ["Ga", 0.9988, 0.3326, 0.5318], ["N", 0.0, 0.5, 0.5187], ["N", 0.1667, 0.8333, 0.5187], ["N", 0.0, 0.0, 0.5187], ["N", 0.1667, 0.3333, 0.5187], ["N", 0.3333, 0.6667, 0.5187], ["N", 0.3333, 0.1667, 0.5187], ["N", 0.5, 0.5, 0.5187], ["N", 0.6667, 0.8333, 0.5187], ["N", 0.5, 0.0, 0.5187], ["N", 0.6667, 0.3333, 0.5187], ["N", 0.8333, 0.6667, 0.5187], ["N", 0.8333, 0.1667, 0.5187], ["Ga", 0.0, 0.5, 0.4778], ["Ga", 0.1667, 0.8333, 0.4778], ["Ga", 0.0, 0.0, 0.4778], ["Ga", 0.1667, 0.3333, 0.4778], ["Ga", 0.3333, 0.6667, 0.4778], ["Ga", 0.3333, 0.1667, 0.4778], ["Ga", 0.5, 0.5, 0.4778], ["Ga", 0.6667, 0.8333, 0.4778], ["Ga", 0.5, 0.0, 0.4778], ["Ga", 0.6667, 0.3333, 0.4778], ["Ga", 0.8333, 0.6667, 0.4778], ["Ga", 0.8333, 0.1667, 0.4778], ["N", 0.1667, 0.6667, 0.4644], ["N", 0.3333, 1.0, 0.4644], ["N", 0.1667, 0.1667, 0.4644], ["N", 0.3333, 0.5, 0.4644], ["N", 0.5, 0.8333, 0.4644], ["N", 0.5, 0.3333, 0.4644], ["N", 0.6667, 0.6667, 0.4644], ["N", 0.8333, 1.0, 0.4644], ["N", 0.6667, 0.1667, 0.4644], ["N", 0.8333, 0.5, 0.4644], ["N", 0.0, 0.8333, 0.4644], ["N", 1.0, 0.3333, 0.4644], ["Ga", 0.1667, 0.6667, 0.4235], ["Ga", 0.3333, 1.0, 0.4235], ["Ga", 0.1667, 0.1667, 0.4235], ["Ga", 0.3333, 0.5, 0.4235], ["Ga", 0.5, 0.8333, 0.4235], ["Ga", 0.5, 0.3333, 0.4235], ["Ga", 0.6667, 0.6667, 0.4235], ["Ga", 0.8333, 1.0, 0.4235], ["Ga", 0.6667, 0.1667, 0.4235], ["Ga", 0.8333, 0.5, 0.4235], ["Ga", 0.0, 0.8333, 0.4235], ["Ga", 1.0, 0.3333, 0.4235], ["N", 0.0, 0.5, 0.4101], ["N", 0.1667, 0.8333, 0.4101], ["N", 0.0, 0.0, 0.4101], ["N", 0.1667, 0.3333, 0.4101], ["N", 0.3333, 0.6667, 0.4101], ["N", 0.3333, 0.1667, 0.4101], ["N", 0.5, 0.5, 0.4101], ["N", 0.6667, 0.8333, 0.4101], ["N", 0.5, 0.0, 0.4101], ["N", 0.6667, 0.3333, 0.4101], ["N", 0.8333, 0.6667, 0.4101], ["N", 0.8333, 0.1667, 0.4101], ["Ga", 0.0, 0.5, 0.3692], ["Ga", 0.1667, 0.8333, 0.3692], ["Ga", 0.0, 0.0, 0.3692], ["Ga", 0.1667, 0.3333, 0.3692], ["Ga", 0.3333, 0.6667, 0.3692], ["Ga", 0.3333, 0.1667, 0.3692], ["Ga", 0.5, 0.5, 0.3692], ["Ga", 0.6667, 0.8333, 0.3692], ["Ga", 0.5, 0.0, 0.3692], ["Ga", 0.6667, 0.3333, 0.3692], ["Ga", 0.8333, 0.6667, 0.3692], ["Ga", 0.8333, 0.1667, 0.3692], ["N", 0.1667, 0.6667, 0.3558], ["N", 0.3333, 1.0, 0.3558], ["N", 0.1667, 0.1667, 0.3558], ["N", 0.3333, 0.5, 0.3558], ["N", 0.5, 0.8333, 0.3558], ["N", 0.5, 0.3333, 0.3558], ["N", 0.6667, 0.6667, 0.3558], ["N", 0.8333, 1.0, 0.3558], ["N", 0.6667, 0.1667, 0.3558], ["N", 0.8333, 0.5, 0.3558], ["N", 0.0, 0.8333, 0.3558], ["N", 1.0, 0.3333, 0.3558], ["H", 0.3333, 1.0, 0.3345], ["H", 0.1667, 0.1667, 0.3345], ["H", 0.3333, 0.5, 0.3345], ["H", 0.5, 0.8333, 0.3345], ["H", 0.6667, 0.6667, 0.3345], ["H", 0.6667, 0.1667, 0.3345], ["H", 0.8333, 0.5, 0.3345], ["H", 0.0, 0.8333, 0.3345], ["H", 1.0, 0.3333, 0.3345], ["Ga", 0.9999, 0.4929, 0.0022], ["Ga", 0.1701, 0.8289, 0.9983], ["Ga", 0.0046, 0.9958, 0.9997], ["Ga", 0.1674, 0.328, 0.9992], ["Ga", 0.3289, 0.6614, 0.9989], ["Ga", 0.3386, 0.1697, 0.9989], ["Ga", 0.5038, 0.4988, 0.0008], ["Ga", 0.6695, 0.8328, 0.0014], ["Ga", 0.4938, 0.9935, 0.0046], ["Ga", 0.6673, 0.3332, 0.9997], ["Ga", 0.8415, 0.6654, 0.0019], ["Ga", 0.8362, 0.1613, 0.9981], ["N", 0.1658, 0.6617, 0.0136], ["N", 0.3335, 0.0026, 0.0137], ["N", 0.1701, 0.1636, 0.0129], ["N", 0.3325, 0.4969, 0.013], ["N", 0.4977, 0.8286, 0.0134], ["N", 0.5025, 0.3319, 0.0137], ["N", 0.6737, 0.6685, 0.0139], ["N", 0.8373, 0.9982, 0.0128], ["N", 0.667, 0.1618, 0.0112], ["N", 0.8325, 0.4938, 0.0145], ["N", 0.0085, 0.8343, 0.014], ["N", 0.9992, 0.3242, 0.0136], ["Ga", 0.1669, 0.6666, 0.0541], ["Ga", 0.3318, 0.0006, 0.0546], ["Ga", 0.1674, 0.1665, 0.0538], ["Ga", 0.3326, 0.4993, 0.0538], ["Ga", 0.4992, 0.8314, 0.0548], ["Ga", 0.5, 0.3329, 0.0543], ["Ga", 0.6677, 0.6667, 0.0545], ["Ga", 0.8347, 0.0004, 0.054], ["Ga", 0.6682, 0.1674, 0.054], ["Ga", 0.8332, 0.4992, 0.0548], ["Ga", 0.0018, 0.8341, 0.0543], ["Ga", 0.0003, 0.3318, 0.0542], ["N", 0.0, 0.5, 0.0676], ["N", 0.1667, 0.8333, 0.0676], ["N", 0.0, 0.0, 0.0676], ["N", 0.1667, 0.3333, 0.0676], ["N", 0.3333, 0.6667, 0.0676], ["N", 0.3333, 0.1667, 0.0676], ["N", 0.5, 0.5, 0.0676], ["N", 0.6667, 0.8333, 0.0676], ["N", 0.5, 0.0, 0.0676], ["N", 0.6667, 0.3333, 0.0676], ["N", 0.8333, 0.6667, 0.0676], ["N", 0.8333, 0.1667, 0.0676], ["Ga", 0.0, 0.5, 0.1085], ["Ga", 0.1667, 0.8333, 0.1085], ["Ga", 0.0, 0.0, 0.1085], ["Ga", 0.1667, 0.3333, 0.1085], ["Ga", 0.3333, 0.6667, 0.1085], ["Ga", 0.3333, 0.1667, 0.1085], ["Ga", 0.5, 0.5, 0.1085], ["Ga", 0.6667, 0.8333, 0.1085], ["Ga", 0.5, 0.0, 0.1085], ["Ga", 0.6667, 0.3333, 0.1085], ["Ga", 0.8333, 0.6667, 0.1085], ["Ga", 0.8333, 0.1667, 0.1085], ["N", 0.1667, 0.6667, 0.1219], ["N", 0.3333, 1.0, 0.1219], ["N", 0.1667, 0.1667, 0.1219], ["N", 0.3333, 0.5, 0.1219], ["N", 0.5, 0.8333, 0.1219], ["N", 0.5, 0.3333, 0.1219], ["N", 0.6667, 0.6667, 0.1219], ["N", 0.8333, 1.0, 0.1219], ["N", 0.6667, 0.1667, 0.1219], ["N", 0.8333, 0.5, 0.1219], ["N", 0.0, 0.8333, 0.1219], ["N", 1.0, 0.3333, 0.1219], ["Ga", 0.1667, 0.6667, 0.1628], ["Ga", 0.3333, 1.0, 0.1628], ["Ga", 0.1667, 0.1667, 0.1628], ["Ga", 0.3333, 0.5, 0.1628], ["Ga", 0.5, 0.8333, 0.1628], ["Ga", 0.5, 0.3333, 0.1628], ["Ga", 0.6667, 0.6667, 0.1628], ["Ga", 0.8333, 1.0, 0.1628], ["Ga", 0.6667, 0.1667, 0.1628], ["Ga", 0.8333, 0.5, 0.1628], ["Ga", 0.0, 0.8333, 0.1628], ["Ga", 1.0, 0.3333, 0.1628], ["N", 0.0, 0.5, 0.1762], ["N", 0.1667, 0.8333, 0.1762], ["N", 0.0, 0.0, 0.1762], ["N", 0.1667, 0.3333, 0.1762], ["N", 0.3333, 0.6667, 0.1762], ["N", 0.3333, 0.1667, 0.1762], ["N", 0.5, 0.5, 0.1762], ["N", 0.6667, 0.8333, 0.1762], ["N", 0.5, 0.0, 0.1762], ["N", 0.6667, 0.3333, 0.1762], ["N", 0.8333, 0.6667, 0.1762], ["N", 0.8333, 0.1667, 0.1762], ["Ga", 0.0, 0.5, 0.2171], ["Ga", 0.1667, 0.8333, 0.2171], ["Ga", 0.0, 0.0, 0.2171], ["Ga", 0.1667, 0.3333, 0.2171], ["Ga", 0.3333, 0.6667, 0.2171], ["Ga", 0.3333, 0.1667, 0.2171], ["Ga", 0.5, 0.5, 0.2171], ["Ga", 0.6667, 0.8333, 0.2171], ["Ga", 0.5, 0.0, 0.2171], ["Ga", 0.6667, 0.3333, 0.2171], ["Ga", 0.8333, 0.6667, 0.2171], ["Ga", 0.8333, 0.1667, 0.2171], ["N", 0.1667, 0.6667, 0.2305], ["N", 0.3333, 1.0, 0.2305], ["N", 0.1667, 0.1667, 0.2305], ["N", 0.3333, 0.5, 0.2305], ["N", 0.5, 0.8333, 0.2305], ["N", 0.5, 0.3333, 0.2305], ["N", 0.6667, 0.6667, 0.2305], ["N", 0.8333, 1.0, 0.2305], ["N", 0.6667, 0.1667, 0.2305], ["N", 0.8333, 0.5, 0.2305], ["N", 0.0, 0.8333, 0.2305], ["N", 1.0, 0.3333, 0.2305], ["H", 0.3333, 1.0, 0.2518], ["H", 0.1667, 0.1667, 0.2518], ["H", 0.3333, 0.5, 0.2518], ["H", 0.5, 0.8333, 0.2518], ["H", 0.6667, 0.6667, 0.2518], ["H", 0.6667, 0.1667, 0.2518], ["H", 0.8333, 0.5, 0.2518], ["H", 0.0, 0.8333, 0.2518], ["H", 1.0, 0.3333, 0.2518], ["O", 0.0702, 0.3447, 0.7123], ["Si", 0.0525, 0.4478, 0.7334], ["O", 0.1976, 0.8159, 0.8258], ["O", 0.6407, 0.8216, 0.6266], ["O", 0.6559, 0.4496, 0.72], ["O", 0.146, 0.44, 0.7608], ["Ga", 0.5376, 0.5288, 0.7007], ["Ga", 0.1341, 0.64, 0.6831], ["O", 0.2263, 0.0942, 0.7191], ["Ga", 0.0484, 0.2586, 0.7789], ["O", 0.864, 0.6964, 0.8248], ["O", 0.8249, 0.8723, 0.9173], ["O", 0.9977, 0.6653, 0.6671], ["O", 0.6599, 0.936, 0.6793], ["O", 0.7019, 0.6403, 0.8774], ["O", 0.5423, 0.6389, 0.913], ["O", 0.8309, 0.1593, 0.629], ["O", 0.673, 0.7107, 0.697], ["O", 0.5328, 0.0442, 0.8704], ["O", 0.5988, 0.6647, 0.8175], ["O", 0.408, 0.5624, 0.6741], ["O", 0.2698, 0.937, 0.8806], ["O", 0.5303, 0.1059, 0.9252], ["Ga", 0.575, 0.5201, 0.7911], ["O", 0.1204, 0.2989, 0.6227], ["O", 0.1902, 0.8413, 0.6226], ["Ga", 0.5112, 0.2547, 0.9363], ["O", 0.1916, 0.6061, 0.9093], ["Ga", 0.7905, 0.8174, 0.8147], ["Ga", 0.0424, 0.8287, 0.6456], ["O", 0.9108, 0.672, 0.9665], ["O", 0.3066, 0.9118, 0.7302], ["O", 0.9996, 0.974, 0.8179], ["O", 0.6528, 0.8405, 0.9626], ["O", 0.8912, 0.4037, 0.9176], ["O", 0.5374, 0.3844, 0.9092], ["O", 0.1443, 0.6121, 0.7214], ["Ga", 0.819, 0.5327, 0.7408], ["O", 0.2626, 0.8522, 0.9655], ["O", 0.28, 0.4416, 0.8844], ["Ga", 0.5094, 0.6631, 0.9501], ["Ga", 0.9745, 0.0242, 0.8532], ["O", 0.2958, 0.8169, 0.6763], ["Ga", 0.2647, 0.7519, 0.9363], ["O", 0.079, 0.8173, 0.92], ["O", 0.8414, 0.1479, 0.9581], ["O", 0.4899, 0.9069, 0.8258], ["Ga", 0.6774, 0.9953, 0.6442], ["O", 0.3407, 0.2117, 0.6241], ["Ga", 0.3179, 0.9983, 0.6956], ["O", 0.7939, 0.3768, 0.6723], ["O", 0.7247, 0.916, 0.7319], ["Ga", 0.8412, 0.4936, 0.9454], ["O", 0.9029, 0.9579, 0.6908], ["Ga", 0.1428, 0.9419, 0.8104], ["O", 0.0124, 0.8968, 0.8735], ["Ga", 0.629, 0.3166, 0.6915], ["O", 0.1605, 0.2251, 0.6737], ["Ga", 0.503, 0.3695, 0.6375], ["O", 0.0484, 0.3188, 0.8137], ["Ga", 0.4756, 0.7272, 0.8268], ["O", 0.6702, 0.3498, 0.9609], ["Si", 0.9392, 0.3231, 0.8346], ["O", 0.9535, 0.4598, 0.6219], ["Ga", 0.4808, 0.655, 0.642], ["O", 0.4185, 0.8356, 0.9124], ["O", 0.8714, 0.4175, 0.8277], ["O", 0.4966, 0.7342, 0.8668], ["O", 0.1051, 0.1937, 0.8623], ["O", 0.5246, 0.5213, 0.9638], ["Ga", 0.3412, 0.8424, 0.6398], ["O", 0.0308, 0.3873, 0.8658], ["Ga", 0.8845, 0.7043, 0.8632], ["Ga", 0.0856, 0.0588, 0.695], ["O", 0.2946, 0.7961, 0.7749], ["O", 0.4145, 0.1263, 0.7723], ["O", 0.476, 0.5526, 0.7659], ["Ga", 0.6403, 0.0805, 0.8355], ["Si", 0.7394, 0.8777, 0.6999], ["O", 0.9841, 0.4618, 0.9645], ["Ga", 0.9233, 0.7996, 0.9378], ["O", 0.3455, 0.6585, 0.9599], ["O", 0.4967, 0.1328, 0.6901], ["Si", 0.1441, 0.9403, 0.8961], ["O", 0.3455, 0.6872, 0.6244], ["Ga", 0.3567, 0.6268, 0.8913], ["O", 0.0131, 0.984, 0.9606], ["Ga", 0.8463, 0.514, 0.6456], ["Si", 0.4614, 0.1956, 0.8047], ["Ga", 0.774, 0.9832, 0.9374], ["O", 0.5361, 0.4022, 0.6737], ["O", 0.6765, 0.9807, 0.9049], ["O", 0.9003, 0.4189, 0.7425], ["Si", 0.7445, 0.9923, 0.7617], ["O", 0.2879, 0.6346, 0.8185], ["Si", 0.5334, 0.998, 0.9031], ["Ga", 0.4358, 0.9683, 0.7591], ["O", 0.0363, 0.9906, 0.6252], ["Ga", 0.3581, 0.9499, 0.8477], ["O", 0.1874, 0.09, 0.9103], ["O", 0.8226, 0.1623, 0.8425], ["O", 0.6655, 0.3879, 0.6228], ["Ga", 0.3105, 0.4258, 0.7532], ["O", 0.5946, 0.1913, 0.8159], ["O", 0.4917, 0.5167, 0.6214], ["O", 0.1375, 0.292, 0.9611], ["Ga", 0.1645, 0.167, 0.6384], ["O", 0.041, 0.2565, 0.9113], ["O", 0.8899, 0.1393, 0.7623], ["Ga", 0.014, 0.5157, 0.8908], ["O", 0.5134, 0.9899, 0.6271], ["O", 0.9873, 0.6289, 0.8702], ["O", 0.963, 0.7096, 0.7367], ["Ga", 0.9934, 0.3424, 0.6424], ["Ga", 0.9872, 0.322, 0.9414], ["O", 0.2076, 0.242, 0.7694], ["O", 0.0556, 0.6247, 0.7898], ["O", 0.3465, 0.1928, 0.9596], ["Ga", 0.1659, 0.1516, 0.9439], ["Ga", 0.2395, 0.1016, 0.7565], ["O", 0.6107, 0.0157, 0.7658], ["O", 0.1363, 0.9278, 0.7726], ["Si", 0.1212, 0.3171, 0.8818], ["O", 0.7466, 0.5301, 0.779], ["O", 0.7764, 0.6004, 0.9243], ["O", 0.3264, 0.0792, 0.8246], ["Ga", 0.1378, 0.771, 0.7485], ["O", 0.785, 0.8951, 0.8523], ["O", 0.7451, 0.8969, 0.7872], ["O", 0.3556, 0.4219, 0.7165], ["Ga", 0.2267, 0.4102, 0.6882], ["Si", 0.2121, 0.7081, 0.803], ["O", 0.1596, 0.9702, 0.6719], ["O", 0.1258, 0.4803, 0.6658], ["Ga", 0.6793, 0.8121, 0.8845], ["Ga", 0.8794, 0.5533, 0.8053], ["O", 0.4761, 0.3457, 0.8062], ["Si", 0.6327, 0.55, 0.9066], ["O", 0.8735, 0.6817, 0.6256]]}, "structure_after_r2scan": {"lattice_angstrom": [[9.567, 5.524, 0.0], [-9.567, 5.524, 0.0], [0.0, 0.0, 47.855]], "sites_fractional": [["Ga", 0.9953, 0.4997, 0.5851], ["Ga", 0.1685, 0.8363, 0.5849], ["Ga", 0.0016, 0.9982, 0.587], ["Ga", 0.163, 0.3333, 0.585], ["Ga", 0.333, 0.6699, 0.5859], ["Ga", 0.3347, 0.1721, 0.5856], ["Ga", 0.5004, 0.5055, 0.5837], ["Ga", 0.6641, 0.8318, 0.5879], ["Ga", 0.5046, 0.0035, 0.5876], ["Ga", 0.6693, 0.3426, 0.5863], ["Ga", 0.8371, 0.6697, 0.5875], ["Ga", 0.8352, 0.1693, 0.5888], ["N", 0.1654, 0.6665, 0.5729], ["N", 0.339, 0.0058, 0.5736], ["N", 0.1659, 0.1669, 0.5725], ["N", 0.3298, 0.5019, 0.5725], ["N", 0.5013, 0.8365, 0.5727], ["N", 0.4999, 0.3369, 0.572], ["N", 0.6712, 0.6717, 0.5731], ["N", 0.8331, 0.0006, 0.5751], ["N", 0.6695, 0.1718, 0.5747], ["N", 0.8336, 0.505, 0.5718], ["N", 0.0019, 0.835, 0.5724], ["N", 0.9962, 0.3325, 0.5724], ["Ga", 0.1664, 0.6662, 0.5321], ["Ga", 0.3349, 0.0012, 0.5324], ["Ga", 0.1663, 0.1663, 0.532], ["Ga", 0.3323, 0.5003, 0.5318], ["Ga", 0.5006, 0.834, 0.5323], ["Ga", 0.5002, 0.3335, 0.5317], ["Ga", 0.6686, 0.6684, 0.5323], ["Ga", 0.8333, 0.0002, 0.5332], ["Ga", 0.6674, 0.1675, 0.5331], ["Ga", 0.8332, 0.5011, 0.5318], ["Ga", 0.9997, 0.8332, 0.5321], ["Ga", 0.9988, 0.3327, 0.532], ["N", 0.0, 0.5, 0.5187], ["N", 0.1667, 0.8333, 0.5187], ["N", 0.0, 0.0, 0.5187], ["N", 0.1667, 0.3333, 0.5187], ["N", 0.3333, 0.6667, 0.5187], ["N", 0.3333, 0.1667, 0.5187], ["N", 0.5, 0.5, 0.5187], ["N", 0.6667, 0.8333, 0.5187], ["N", 0.5, 0.0, 0.5187], ["N", 0.6667, 0.3333, 0.5187], ["N", 0.8333, 0.6667, 0.5187], ["N", 0.8333, 0.1667, 0.5187], ["Ga", 0.0, 0.5, 0.4778], ["Ga", 0.1667, 0.8333, 0.4778], ["Ga", 0.0, 0.0, 0.4778], ["Ga", 0.1667, 0.3333, 0.4778], ["Ga", 0.3333, 0.6667, 0.4778], ["Ga", 0.3333, 0.1667, 0.4778], ["Ga", 0.5, 0.5, 0.4778], ["Ga", 0.6667, 0.8333, 0.4778], ["Ga", 0.5, 0.0, 0.4778], ["Ga", 0.6667, 0.3333, 0.4778], ["Ga", 0.8333, 0.6667, 0.4778], ["Ga", 0.8333, 0.1667, 0.4778], ["N", 0.1667, 0.6667, 0.4644], ["N", 0.3333, 1.0, 0.4644], ["N", 0.1667, 0.1667, 0.4644], ["N", 0.3333, 0.5, 0.4644], ["N", 0.5, 0.8333, 0.4644], ["N", 0.5, 0.3333, 0.4644], ["N", 0.6667, 0.6667, 0.4644], ["N", 0.8333, 1.0, 0.4644], ["N", 0.6667, 0.1667, 0.4644], ["N", 0.8333, 0.5, 0.4644], ["N", 0.0, 0.8333, 0.4644], ["N", 1.0, 0.3333, 0.4644], ["Ga", 0.1667, 0.6667, 0.4235], ["Ga", 0.3333, 1.0, 0.4235], ["Ga", 0.1667, 0.1667, 0.4235], ["Ga", 0.3333, 0.5, 0.4235], ["Ga", 0.5, 0.8333, 0.4235], ["Ga", 0.5, 0.3333, 0.4235], ["Ga", 0.6667, 0.6667, 0.4235], ["Ga", 0.8333, 1.0, 0.4235], ["Ga", 0.6667, 0.1667, 0.4235], ["Ga", 0.8333, 0.5, 0.4235], ["Ga", 0.0, 0.8333, 0.4235], ["Ga", 1.0, 0.3333, 0.4235], ["N", 0.0, 0.5, 0.4101], ["N", 0.1667, 0.8333, 0.4101], ["N", 0.0, 0.0, 0.4101], ["N", 0.1667, 0.3333, 0.4101], ["N", 0.3333, 0.6667, 0.4101], ["N", 0.3333, 0.1667, 0.4101], ["N", 0.5, 0.5, 0.4101], ["N", 0.6667, 0.8333, 0.4101], ["N", 0.5, 0.0, 0.4101], ["N", 0.6667, 0.3333, 0.4101], ["N", 0.8333, 0.6667, 0.4101], ["N", 0.8333, 0.1667, 0.4101], ["Ga", 0.0, 0.5, 0.3692], ["Ga", 0.1667, 0.8333, 0.3692], ["Ga", 0.0, 0.0, 0.3692], ["Ga", 0.1667, 0.3333, 0.3692], ["Ga", 0.3333, 0.6667, 0.3692], ["Ga", 0.3333, 0.1667, 0.3692], ["Ga", 0.5, 0.5, 0.3692], ["Ga", 0.6667, 0.8333, 0.3692], ["Ga", 0.5, 0.0, 0.3692], ["Ga", 0.6667, 0.3333, 0.3692], ["Ga", 0.8333, 0.6667, 0.3692], ["Ga", 0.8333, 0.1667, 0.3692], ["N", 0.1667, 0.6667, 0.3558], ["N", 0.3333, 1.0, 0.3558], ["N", 0.1667, 0.1667, 0.3558], ["N", 0.3333, 0.5, 0.3558], ["N", 0.5, 0.8333, 0.3558], ["N", 0.5, 0.3333, 0.3558], ["N", 0.6667, 0.6667, 0.3558], ["N", 0.8333, 1.0, 0.3558], ["N", 0.6667, 0.1667, 0.3558], ["N", 0.8333, 0.5, 0.3558], ["N", 0.0, 0.8333, 0.3558], ["N", 1.0, 0.3333, 0.3558], ["H", 0.3333, 1.0, 0.3345], ["H", 0.1667, 0.1667, 0.3345], ["H", 0.3333, 0.5, 0.3345], ["H", 0.5, 0.8333, 0.3345], ["H", 0.6667, 0.6667, 0.3345], ["H", 0.6667, 0.1667, 0.3345], ["H", 0.8333, 0.5, 0.3345], ["H", 0.0, 0.8333, 0.3345], ["H", 1.0, 0.3333, 0.3345], ["Ga", 0.9969, 0.4929, 0.0018], ["Ga", 0.1679, 0.8295, 0.9984], ["Ga", 0.0014, 0.9953, 0.9995], ["Ga", 0.1644, 0.328, 0.9988], ["Ga", 0.3261, 0.6613, 0.9989], ["Ga", 0.3352, 0.1696, 0.9987], ["Ga", 0.501, 0.4989, 0.0006], ["Ga", 0.6667, 0.8329, 0.0013], ["Ga", 0.4924, 0.994, 0.0044], ["Ga", 0.6644, 0.3333, 0.9995], ["Ga", 0.839, 0.6655, 0.0019], ["Ga", 0.834, 0.1617, 0.9979], ["N", 0.1634, 0.6617, 0.0135], ["N", 0.332, 0.003, 0.0137], ["N", 0.1673, 0.1635, 0.0128], ["N", 0.3298, 0.4967, 0.0129], ["N", 0.4954, 0.8287, 0.0135], ["N", 0.4998, 0.3319, 0.0137], ["N", 0.6713, 0.6687, 0.0138], ["N", 0.8347, 0.9984, 0.0129], ["N", 0.6654, 0.1627, 0.0114], ["N", 0.8302, 0.494, 0.0145], ["N", 0.0061, 0.8341, 0.014], ["N", 0.9972, 0.3249, 0.0135], ["Ga", 0.1665, 0.6664, 0.054], ["Ga", 0.3317, 0.0008, 0.0545], ["Ga", 0.167, 0.1666, 0.0536], ["Ga", 0.3321, 0.4991, 0.0537], ["Ga", 0.4989, 0.8315, 0.0547], ["Ga", 0.4997, 0.3329, 0.0541], ["Ga", 0.6675, 0.6667, 0.0544], ["Ga", 0.8344, 0.0005, 0.0539], ["Ga", 0.668, 0.1675, 0.0538], ["Ga", 0.8329, 0.4992, 0.0547], ["Ga", 0.0016, 0.8341, 0.0543], ["Ga", 0.0001, 0.3319, 0.054], ["N", 0.0, 0.5, 0.0676], ["N", 0.1667, 0.8333, 0.0676], ["N", 0.0, 0.0, 0.0676], ["N", 0.1667, 0.3333, 0.0676], ["N", 0.3333, 0.6667, 0.0676], ["N", 0.3333, 0.1667, 0.0676], ["N", 0.5, 0.5, 0.0676], ["N", 0.6667, 0.8333, 0.0676], ["N", 0.5, 0.0, 0.0676], ["N", 0.6667, 0.3333, 0.0676], ["N", 0.8333, 0.6667, 0.0676], ["N", 0.8333, 0.1667, 0.0676], ["Ga", 0.0, 0.5, 0.1085], ["Ga", 0.1667, 0.8333, 0.1085], ["Ga", 0.0, 0.0, 0.1085], ["Ga", 0.1667, 0.3333, 0.1085], ["Ga", 0.3333, 0.6667, 0.1085], ["Ga", 0.3333, 0.1667, 0.1085], ["Ga", 0.5, 0.5, 0.1085], ["Ga", 0.6667, 0.8333, 0.1085], ["Ga", 0.5, 0.0, 0.1085], ["Ga", 0.6667, 0.3333, 0.1085], ["Ga", 0.8333, 0.6667, 0.1085], ["Ga", 0.8333, 0.1667, 0.1085], ["N", 0.1667, 0.6667, 0.1219], ["N", 0.3333, 1.0, 0.1219], ["N", 0.1667, 0.1667, 0.1219], ["N", 0.3333, 0.5, 0.1219], ["N", 0.5, 0.8333, 0.1219], ["N", 0.5, 0.3333, 0.1219], ["N", 0.6667, 0.6667, 0.1219], ["N", 0.8333, 1.0, 0.1219], ["N", 0.6667, 0.1667, 0.1219], ["N", 0.8333, 0.5, 0.1219], ["N", 0.0, 0.8333, 0.1219], ["N", 1.0, 0.3333, 0.1219], ["Ga", 0.1667, 0.6667, 0.1628], ["Ga", 0.3333, 1.0, 0.1628], ["Ga", 0.1667, 0.1667, 0.1628], ["Ga", 0.3333, 0.5, 0.1628], ["Ga", 0.5, 0.8333, 0.1628], ["Ga", 0.5, 0.3333, 0.1628], ["Ga", 0.6667, 0.6667, 0.1628], ["Ga", 0.8333, 1.0, 0.1628], ["Ga", 0.6667, 0.1667, 0.1628], ["Ga", 0.8333, 0.5, 0.1628], ["Ga", 0.0, 0.8333, 0.1628], ["Ga", 1.0, 0.3333, 0.1628], ["N", 0.0, 0.5, 0.1762], ["N", 0.1667, 0.8333, 0.1762], ["N", 0.0, 0.0, 0.1762], ["N", 0.1667, 0.3333, 0.1762], ["N", 0.3333, 0.6667, 0.1762], ["N", 0.3333, 0.1667, 0.1762], ["N", 0.5, 0.5, 0.1762], ["N", 0.6667, 0.8333, 0.1762], ["N", 0.5, 0.0, 0.1762], ["N", 0.6667, 0.3333, 0.1762], ["N", 0.8333, 0.6667, 0.1762], ["N", 0.8333, 0.1667, 0.1762], ["Ga", 0.0, 0.5, 0.2171], ["Ga", 0.1667, 0.8333, 0.2171], ["Ga", 0.0, 0.0, 0.2171], ["Ga", 0.1667, 0.3333, 0.2171], ["Ga", 0.3333, 0.6667, 0.2171], ["Ga", 0.3333, 0.1667, 0.2171], ["Ga", 0.5, 0.5, 0.2171], ["Ga", 0.6667, 0.8333, 0.2171], ["Ga", 0.5, 0.0, 0.2171], ["Ga", 0.6667, 0.3333, 0.2171], ["Ga", 0.8333, 0.6667, 0.2171], ["Ga", 0.8333, 0.1667, 0.2171], ["N", 0.1667, 0.6667, 0.2305], ["N", 0.3333, 1.0, 0.2305], ["N", 0.1667, 0.1667, 0.2305], ["N", 0.3333, 0.5, 0.2305], ["N", 0.5, 0.8333, 0.2305], ["N", 0.5, 0.3333, 0.2305], ["N", 0.6667, 0.6667, 0.2305], ["N", 0.8333, 1.0, 0.2305], ["N", 0.6667, 0.1667, 0.2305], ["N", 0.8333, 0.5, 0.2305], ["N", 0.0, 0.8333, 0.2305], ["N", 1.0, 0.3333, 0.2305], ["H", 0.3333, 1.0, 0.2518], ["H", 0.1667, 0.1667, 0.2518], ["H", 0.3333, 0.5, 0.2518], ["H", 0.5, 0.8333, 0.2518], ["H", 0.6667, 0.6667, 0.2518], ["H", 0.6667, 0.1667, 0.2518], ["H", 0.8333, 0.5, 0.2518], ["H", 0.0, 0.8333, 0.2518], ["H", 1.0, 0.3333, 0.2518], ["O", 0.0594, 0.3464, 0.712], ["Si", 0.0413, 0.4477, 0.7337], ["O", 0.185, 0.8167, 0.8262], ["O", 0.6405, 0.8231, 0.6269], ["O", 0.6444, 0.4502, 0.7207], ["O", 0.1328, 0.4377, 0.7611], ["Ga", 0.5273, 0.5267, 0.7013], ["Ga", 0.1316, 0.6417, 0.6838], ["O", 0.2182, 0.0961, 0.7196], ["Ga", 0.0348, 0.2558, 0.779], ["O", 0.8521, 0.6982, 0.8249], ["O", 0.8157, 0.8717, 0.9173], ["O", 0.9972, 0.6677, 0.6671], ["O", 0.6572, 0.9386, 0.68], ["O", 0.6903, 0.6393, 0.8772], ["O", 0.534, 0.6397, 0.9131], ["O", 0.8307, 0.1595, 0.6292], ["O", 0.6627, 0.7079, 0.6956], ["O", 0.5221, 0.0442, 0.871], ["O", 0.5871, 0.6651, 0.8181], ["O", 0.4005, 0.5602, 0.6742], ["O", 0.2587, 0.9361, 0.8806], ["O", 0.5201, 0.1054, 0.9258], ["Ga", 0.5629, 0.5202, 0.792], ["O", 0.1206, 0.2981, 0.6226], ["O", 0.1908, 0.8438, 0.623], ["Ga", 0.502, 0.2554, 0.9362], ["O", 0.1787, 0.6067, 0.9092], ["Ga", 0.7778, 0.8198, 0.815], ["Ga", 0.0416, 0.8306, 0.6458], ["O", 0.9006, 0.6711, 0.966], ["O", 0.2939, 0.9108, 0.7307], ["O", 0.986, 0.9746, 0.8181], ["O", 0.6457, 0.8407, 0.9627], ["O", 0.8802, 0.4031, 0.9173], ["O", 0.526, 0.3837, 0.9092], ["O", 0.1347, 0.6126, 0.722], ["Ga", 0.8069, 0.5317, 0.7418], ["O", 0.2518, 0.8539, 0.9648], ["O", 0.2698, 0.4437, 0.8844], ["Ga", 0.5014, 0.6639, 0.9501], ["Ga", 0.9627, 0.0258, 0.8535], ["O", 0.2919, 0.8193, 0.6769], ["Ga", 0.253, 0.7518, 0.9361], ["O", 0.0679, 0.8149, 0.9196], ["O", 0.8342, 0.1478, 0.9581], ["O", 0.4786, 0.9078, 0.8261], ["Ga", 0.6774, 0.9964, 0.6448], ["O", 0.3392, 0.2136, 0.6241], ["Ga", 0.3118, 0.0005, 0.6965], ["O", 0.7844, 0.381, 0.673], ["O", 0.716, 0.906, 0.7329], ["Ga", 0.8314, 0.4934, 0.945], ["O", 0.8962, 0.9518, 0.6914], ["Ga", 0.1293, 0.9416, 0.8108], ["O", 0.0019, 0.8974, 0.8734], ["Ga", 0.6202, 0.3171, 0.6925], ["O", 0.1475, 0.2247, 0.6738], ["Ga", 0.5018, 0.3707, 0.638], ["O", 0.0326, 0.3153, 0.8137], ["Ga", 0.4643, 0.7284, 0.8271], ["O", 0.662, 0.3498, 0.9608], ["Si", 0.9265, 0.3226, 0.835], ["O", 0.9501, 0.4575, 0.6223], ["Ga", 0.4808, 0.6561, 0.6429], ["O", 0.4068, 0.8347, 0.9124], ["O", 0.8577, 0.416, 0.828], ["O", 0.4852, 0.7347, 0.8671], ["O", 0.0957, 0.1951, 0.8621], ["O", 0.5162, 0.5216, 0.9637], ["Ga", 0.3408, 0.844, 0.6406], ["O", 0.0214, 0.3891, 0.8657], ["Ga", 0.8734, 0.7056, 0.8632], ["Ga", 0.0783, 0.0596, 0.6954], ["O", 0.2834, 0.7966, 0.7757], ["O", 0.4028, 0.1263, 0.7729], ["O", 0.4635, 0.5529, 0.767], ["Ga", 0.6287, 0.0812, 0.8364], ["Si", 0.7326, 0.8745, 0.7005], ["O", 0.975, 0.4606, 0.9643], ["Ga", 0.913, 0.7981, 0.9374], ["O", 0.3377, 0.6601, 0.9599], ["O", 0.4913, 0.1322, 0.6911], ["Si", 0.133, 0.9392, 0.896], ["O", 0.3465, 0.6897, 0.6248], ["Ga", 0.3442, 0.628, 0.8913], ["O", 0.0047, 0.9828, 0.9607], ["Ga", 0.8453, 0.5158, 0.6461], ["Si", 0.4489, 0.1957, 0.8054], ["Ga", 0.7659, 0.983, 0.9373], ["O", 0.521, 0.3953, 0.6745], ["O", 0.6648, 0.979, 0.9056], ["O", 0.8888, 0.4185, 0.7426], ["Si", 0.7315, 0.9907, 0.7616], ["O", 0.2758, 0.6358, 0.8193], ["Si", 0.5228, 0.9975, 0.9035], ["Ga", 0.4231, 0.9678, 0.7598], ["O", 0.036, 0.9913, 0.6249], ["Ga", 0.3471, 0.9507, 0.8476], ["O", 0.1762, 0.0887, 0.9103], ["O", 0.8106, 0.1634, 0.844], ["O", 0.6639, 0.3911, 0.6228], ["Ga", 0.2986, 0.4255, 0.754], ["O", 0.5815, 0.1896, 0.8164], ["O", 0.4918, 0.5189, 0.6219], ["O", 0.1299, 0.2908, 0.9609], ["Ga", 0.1639, 0.1654, 0.6394], ["O", 0.0307, 0.2565, 0.9111], ["O", 0.8801, 0.1348, 0.7614], ["Ga", 0.0021, 0.5161, 0.8904], ["O", 0.5133, 0.9906, 0.6273], ["O", 0.975, 0.6282, 0.8697], ["O", 0.951, 0.7082, 0.7371], ["Ga", 0.9962, 0.3429, 0.6423], ["Ga", 0.9769, 0.3219, 0.9409], ["O", 0.1953, 0.2412, 0.7697], ["O", 0.0434, 0.6251, 0.7903], ["O", 0.3388, 0.1927, 0.9596], ["Ga", 0.1568, 0.1502, 0.9439], ["Ga", 0.229, 0.1023, 0.7571], ["O", 0.6009, 0.0201, 0.763], ["O", 0.1238, 0.928, 0.773], ["Si", 0.1113, 0.3184, 0.8815], ["O", 0.7335, 0.5285, 0.7797], ["O", 0.7664, 0.5988, 0.9237], ["O", 0.3132, 0.0791, 0.825], ["Ga", 0.1257, 0.7714, 0.7492], ["O", 0.7731, 0.8961, 0.8529], ["O", 0.7244, 0.9018, 0.7892], ["O", 0.3453, 0.4224, 0.7174], ["Ga", 0.219, 0.4106, 0.689], ["Si", 0.1996, 0.7085, 0.8037], ["O", 0.1576, 0.9771, 0.6715], ["O", 0.1236, 0.4829, 0.6657], ["Ga", 0.6669, 0.8105, 0.8846], ["Ga", 0.8675, 0.5539, 0.8059], ["O", 0.4631, 0.3456, 0.8069], ["Si", 0.6218, 0.5494, 0.9064], ["O", 0.8744, 0.6828, 0.6253]]}, "definitions": "The barrier for holes is the channel's valence edge less the insulator's, and that for electrons is the insulator's conduction edge less the channel's. By our own rule, the glass's valence edge passes over one filled level for every 20 anions, which in oxides usually puts it 0.2 to 0.7 eV under the highest, and with nitrogen can put it further. Its conduction edge passes over up to as many empty levels that are spread over fewer than ten atoms.", "run_times": ["r²SCAN and HSE06 on the channel's crystal (4 atoms): 11 s on 16 vCPUs (Intel Xeon).", "melt, quench and vibrations of the glass with PET-MAD, 6 runs (117 atoms): 2,373 to 4,207 s each on 4 vCPUs (AMD EPYC).", "r²SCAN relaxation of the glass in the DFT code, 6 runs (117 atoms): 227 to 546 s each on 16 vCPUs (AMD EPYC, Intel Xeon).", "levels of the glass in the DFT code, once with HSE06 and twice with dielectric-dependent PBE0, 6 runs (117 atoms): 322 to 567 s each on 16 vCPUs (AMD EPYC).", "melt and quench of the insulator on the channel with PET-MAD, 10 runs (307 atoms): 1,453 to 2,042 s each on 16 vCPUs (AMD EPYC).", "r²SCAN relaxation of the stack in the DFT code, 10 runs (397 atoms): 385 to 1,086 s each on 16 vCPUs (AMD EPYC, Intel Xeon)."]}